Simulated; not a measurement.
{"formula": "Er2Te4O11", "space_group": "C2/c", "property": "refractive index and optical absorption", "method": {"name": "r²SCAN by independent particles, moved to HSE06's gap, without excitons, local fields, phonons or spin–orbit coupling", "program": "our DFT code"}, "notes": ["Local fields, which are strong in a molecule or a molecular ion, would lower the index most along its bonds, and can halve the birefringence. If p, d or f levels of Te form a band edge, spin–orbit coupling mixes them, which can brighten a weak or forbidden transition, though not one that parity forbids. The 4f electrons of Er are held in the core, so every transition from or to them is missing, and the real crystal can absorb light below these onsets.", "Coordinates of k are in the reciprocal axes of the conventional cell.", "The remaining notes are on the crystal's structure and ground state.", "Er is calculated as trivalent, with its 4f electrons held in the core, so their moment and levels are left out. Its PAW file is pslibrary's, regenerated with an added f projector that was set by agreement with VASP.", "The gap in r²SCAN is usually too narrow, but the 4f levels that are left out, above all Pr's and Tb's, can really lie inside a wide gap, and make the real one narrower still.", "The ground state's values with spin–orbit coupling are our DFT code's without it, plus the changes that VASP finds in r²SCAN, since our DFT code can't add it with our PAW files that hold 4f electrons in the core."], "structure": {"cell": {"a": 12.316, "b": 5.091, "c": 16.062, "beta": 105.72}, "sites": [["Er", "8f", 0.1186, 0.2487, 0.0362], ["Te", "8f", 0.1215, 0.2198, 0.6977], ["Te", "8f", 0.1281, 0.2188, 0.3749], ["O", "4e", 0, 0.6512, 0.25], ["O", "8f", 0.0235, 0.0793, 0.5944], ["O", "8f", 0.07, 0.3927, 0.456], ["O", "8f", 0.1467, 0.4426, 0.1659], ["O", "8f", 0.208, 0.0469, 0.9474], ["O", "8f", 0.2462, 0.0624, 0.6256]], "relaxed_in": "r²SCAN", "starting_structure": "a measured one from the Crystallography Open Database"}, "values": {"refractive_index_at_long_wavelengths": 2.09, "electronic_permittivity": 4.36, "refractive_index_at_589_nm": 2.14, "refractive_index_at_589_nm_by_polarisation": {"at 46° from c": 2.01, "along b": 2.15, "at 30° from a": 2.27}, "birefringence_at_long_wavelengths": 0.237, "birefringence_at_589_nm": 0.263, "abbe_number": 27, "onset_of_direct_absorption_at_1_per_μm_eV": 4.72, "onset_above_band_gap_eV": 0.1, "onset_of_direct_absorption_at_10_per_μm_eV": 4.84, "direct_absorption_at_589_nm_per_μm": 0, "efficiency_of_an_ideal_solar_cell_0.5_μm_thick_by_direct_absorption_percent": 0.0}, "ground_state": {"method": "r²SCAN", "program": "our DFT code", "energy_above_hull_meV_per_atom": 0, "magnetic_order_without_4f_moments": "none"}, "notes_on_the_results": {"notes": ["Every transition is moved up by 0.80 eV, which makes the least direct gap 4.71 eV, as in HSE06. The band gap in HSE06 is 4.62 eV, and without phonons nothing is absorbed between the two.", "The transition across r²SCAN's least direct gap, at a point near k = (1, 0.4, 0), is weak: its Kane energy 2|p|²/m is 0.31 eV, as a mean over polarisations. The first transition at that point whose mean Kane energy is 1 eV or more lies 0.66 eV higher.", "The polarisations' onsets lie close together: their spread, from where one reaches 1 per μm to where all do, is 0.06 eV.", "Up to 12 eV, the mean ε₂, smoothed by 0.1 eV, has a peak of 5.6 at 7.5 eV.", "The onsets share the error of HSE06's gap. In our tests on crystals other than halides to which it gave 4 to 6 eV, HSE06 missed 14 measured band gaps by 0.4 eV on average, nearly always too narrow, and 28 edges of absorption by as much, either way."], "on_the_method": {"known_error": "We have no test with 4f electrons held in the core, and in our tests on 54 other crystals with direct gaps over 1.2 eV, it missed the refractive index measured below the gap by 3% on average."}}, "run_times": {"this_property": ["Our DFT code, HSE06 single point with band energies (34 atoms, 15 k-points, bands at 10 k-points): 9.1 min on 16 vCPUs (AMD EPYC).", "Our DFT code, r²SCAN single point with independent-particle optics, 2 runs (34 atoms, 36 k-points): 32 s (1 k-point for the optics, 79 empty bands) and 5.9 min (123 empty bands, k·p interpolation between the k-points) on 16 vCPUs (AMD EPYC).", "Together these used 4.1 vCPU-hours."]}}